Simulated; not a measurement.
{"formula": "LaAg3Se3", "space_group": "R-3", "property": "band gap under pressure", "method": {"name": "r²SCAN+rVV10, from cells of slightly less and more volume with the shape and atoms relaxed, at 0 K", "program": "dft", "known_error": "In our tests of r²SCAN on nine mostly stiff crystals without moments, the gap's dE/d ln V was on average 1.0 eV from the measured one and its dE/dP 7 meV per GPa, though a soft crystal's error per GPa can be many times that."}, "notes": ["The remaining notes are on the crystal's structure and ground state.", "r²SCAN+rVV10 puts Cu's and Ag's filled d levels too high, so such a compound's gap is typically 0.6 to 1.1 eV too narrow, and can close."], "caution": "Some of these results are doubtful; see the notes after them.", "values": {"gap_slope_with_pressure_meV_per_GPa": 10.9, "gap_slope_with_log_volume_eV": -0.52, "least_direct_gap_slope_with_log_volume_eV": -0.52, "hydrostatic_bulk_modulus_GPa": 48.2}, "structure": {"cell": {"a": 7.509, "c": 21.143}, "sites": [["Ag", "18f", 0.0031, 0.3497, 0.3731], ["La", "6c", 0, 0, 0.1664], ["Se", "18f", -0.0064, 0.3338, 0.9101]], "relaxed_in": "r²SCAN+rVV10", "starting_structure": "a calculated one, made by putting other elements into a structure from the Materials Project or the Crystallography Open Database and relaxing it with the learned potential PET-OMat"}, "ground_state": {"method": "r²SCAN+rVV10", "program": "dft", "energy_above_hull_meV_per_atom": 34, "band_gap_eV": 1.33, "magnetic_order": "none"}, "notes_on_the_results": {"notes": ["With 2% less and more volume (steps of 0.02 in ln V), and the shape and atoms relaxed, the pressure changes by +1.00 and −0.92 GPa, which is a bulk modulus of 48.2 GPa. Each 1% of volume changes a by 0.35% and c by 0.30%.", "The r²SCAN+rVV10 gap changes by +11 meV when squeezed and by −10 meV when stretched, so dE/d ln V is −0.52 eV and dE/dP is 10.9 meV per GPa.", "The gap stays direct, so the least direct gap has nearly the same slope.", "A slope of under 1 eV in the volume is within the method's error, so even its sign is unsure."]}, "run_times": {"this_property": ["r²SCAN+rVV10 relaxation in a fixed cell, 5 runs (14 atoms, 5×5×5 k-mesh): from 10 s (1 step) to 23 s (5 steps) on 16 vCPUs (AMD EPYC), summing to 82 s.", "r²SCAN+rVV10 single point with band energies, 3 runs (14 atoms, 3×3×3 k-mesh, bands at 14 k-points): 13 to 15 s each on 4 vCPUs (AMD EPYC), summing to 41 s.", "Together these used 25 vCPU-minutes."]}}